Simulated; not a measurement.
{"fragment": "RhCl3", "formula": "RhCl3", "face": "MnP-type RhSi(011)", "about": "Part of a network of reactions for the thermal atomic layer deposition of RhSi on itself. The slab was cut from the crystal at rev-vdW-DF2's lattice (a = 5.570, b = 3.107, c = 6.393 Å), and is 7.0 Å thick, with its lowest 50% of atoms held and Si outermost. In rev-vdW-DF2 it had the lowest surface energy of 38 endings of 9 low-index faces that aren't polar, each in its smallest cell, at chemical potentials midway between those of the film's equilibria with its two neighbouring solids. In rev-vdW-DF2's tests of this slab with Cl, CO and an adatom, a finer k-mesh than the energies' moved an energy of adsorption by up to 0.02 eV (1.2%), and more held layers by 0.05 eV (3.8%), where the percentages are of those energies' mean size. The film is taken to be this form of the crystal, though it may grow in another, or be amorphous.", "method": "Plane-wave PAW DFT. rev-vdW-DF2 made the structures and vibrations, from starts that learned potentials proposed, and r²SCAN+rVV10, optB88-vdW and RPBE are single points on those structures. optB88-vdW is close kin to rev-vdW-DF2, so their agreement shows little, and RPBE has no dispersion, so it binds large fragments too weakly. A star marks what is adsorbed. Each fragment is alone in its cell on a clean face, where a film that grows is crowded and rough. Energies are electronic, with no zero-point energy unless they say so. The slab is Rh48Si48, with its lowest 48 atoms held, in a cell of 1.58 nm² by 25 Å, with a dipole correction. Its k-mesh is 2×2 shifted for structures and 2×2 shifted for energies, which are extrapolated from a Gaussian smearing of 0.2 eV. Each energy had a search for lower electronic states. rev-vdW-DF2's also tested for a magnet, and the other methods have spin only where it found one. Free molecules and solids were relaxed in rev-vdW-DF2 too, in cells and meshes of their own, and each method has one cutoff for them and the slab. Atoms count as bonded within 1.22 times the sum of their covalent radii plus 0.1 Å, and hollows of different stacking aren't told apart. Wavenumbers are with the slab held still, so by the reduced mass the stretch of a bond to one of its atoms is too low, by up to about half where that atom is much the lighter.", "search": "The learned potential PET-MAD relaxed 112 starts, which were made by bringing the free molecule down onto the face, and as that could put its centre on the slab, 48 more that were docked. It then tried 64 changes to the lowest. Another learned potential relaxed 144 more starts. DFT relaxed 5 of the proposed structures.", "known_errors": ["Against 9 binding energies of H, O and small molecules on Ru, Rh and Ir, derived from measurements, the mean absolute error was 0.33 eV (29% of the mean size) in rev-vdW-DF2, 0.49 (43%) in r²SCAN+rVV10, 0.33 (29%) in optB88-vdW and 0.29 (25%) in RPBE. In rev-vdW-DF2, all of them were too strong. RPBE's error is mostly that of NH₃ and two alkanes, which it binds too weakly or not at all. In rev-vdW-DF2, 7 differences between them of over 0.2 eV (0.61 on average) were 25% off, and 100% had the right sign. So rev-vdW-DF2 missed our pass mark (0.2 eV and 25%, with differences under 50% off and 85% right in sign). Trends between faces are barely tested. No measured case had a halogen, a precursor or a large ligand, or was on Mo or a compound.", "In all 26 whole reactions that were checked against tabulated enthalpies (of metal halides, carbonyls and RuO₄), all four methods put the way from the gaseous precursor to the film too far uphill, by a mean 1.6 to 1.9 eV a molecule (47% to 57% of the mean size). Their spread doesn't show this error, and how it's shared among the steps is unknown.", "A random 75 early fragments were searched again, about three times as hard and from another seed. In rev-vdW-DF2 that found a state over 0.1 eV lower (3% of a mean formation energy) in 6 of them, by at most 0.8 eV. The larger ones among them had had about 50 to 65 starts on PET-MAD, where later ones have 112."], "first_starts_that_became_something_else_on_PET-MAD": {"RhCl2* + Cl*": 69, "RhCl* + 2 Cl*": 10}, "adsorption_energy_eV": {"reaction": "RhCl3(g) → RhCl3*", "unpaired_electrons_in_the_gas": 2, "rev-vdW-DF2": -4.79, "r²SCAN+rVV10": -4.97, "optB88-vdW": -4.83, "RPBE": -3.38, "range": "1.59 eV, 35% of their mean size (0.18 eV without RPBE)", "signs": "agree"}, "formation_energy_eV": {"reaction": "Rh(solid) + 3 HCl(g) → RhCl3* + 1.5 H2(g)", "rev-vdW-DF2": -2.14, "r²SCAN+rVV10": -2.36, "optB88-vdW": -2.39, "RPBE": -1.16, "range": "1.23 eV, 61% of their mean size (0.25 eV without RPBE)", "signs": "agree"}, "desorption": {"about": "Whole, by detailed balance with an ideal gas, assuming that every collision sticks with no barrier, on 15 sites a nm². It may react sooner. The adsorbate's atoms vibrate harmonically on a rigid slab, with imaginary modes and those under 50 cm⁻¹ raised to that, which understates the entropy of what is loosely bound.", "°C": [200, 300, 400], "rev-vdW-DF2_zero_point_change_on_adsorbing_eV": 0.02, "free_energy_of_adsorption_at_10_Pa_eV": {"rev-vdW-DF2": [-3.35, -3.07, -2.79], "r²SCAN+rVV10": [-3.53, -3.24, -2.96], "optB88-vdW": [-3.4, -3.11, -2.83], "RPBE": [-1.94, -1.66, -1.38]}, "log10_rate_constant_per_s": {"rev-vdW-DF2": [-32.0, -23.3, -17.2], "r²SCAN+rVV10": [-33.8, -24.8, -18.5], "optB88-vdW": [-32.4, -23.7, -17.5], "RPBE": [-17.0, -10.9, -6.6], "range": [16.8, 13.9, 11.9], "range_without_RPBE": [1.8, 1.5, 1.3]}}, "in_rev-vdW-DF2": {"bonded": "Rh to 2 Rh and 2 Si; Cl to 1 Rh (×2); Cl to 1 Si", "bonds_to_the_slab_Å": {"Rh1–Si(s)": [2.23, 2.62], "Rh1–Rh(s)": [2.72, 2.81], "Cl2–Rh(s)": [2.7], "Cl3–Si(s)": [2.16], "Cl4–Rh(s)": [2.57]}, "own_bonds_Å": {"Rh1–Cl2": 2.32, "Rh1–Cl3": 2.73, "Rh1–Cl4": 2.38}, "bader_charge_e": -1.63, "bader_charges_e": {"Rh1": -0.05, "Cl2": -0.46, "Cl3": -0.67, "Cl4": -0.45}, "work_function_eV": {"clean": 4.84, "with_it": 5.3}, "d_band_centre_of_the_bonded_atoms_when_clean_eV": -2.07, "largest_move_of_a_slab_atom_Å": 0.33, "wavenumbers_cm-1": "60 71 77 89 122 126 131 147 206 257 284 294", "poses_and_their_eV_above_it_on_the_structures_mesh": [["Rh to 2 Rh and 2 Si; Cl to 1 Rh (×2); Cl to 1 Si", 0.0], ["Rh to 2 Rh and 2 Si; Cl to 1 Rh; Cl to 1 Si", 0.2], ["Rh to 2 Rh and 2 Si; Cl to 1 Rh; Cl to 1 Si", 0.33], ["Rh to 2 Rh and 2 Si; Cl to 1 Rh (×2)", 0.38]], "structure_Å": "Rh1 0.00 0.00 1.68; Cl2 1.99 -1.17 1.94; Cl3 0.76 2.51 2.43; Cl4 -2.20 0.82 2.10; Rh(s) 0.93 0.01 -0.88; Rh(s) -1.61 1.04 -0.38; Si(s) -0.96 -1.32 0.16; Si(s) 0.44 2.19 0.32; Rh(s) 3.03 -1.95 -0.42"}, "doubts": ["Some of these results are doubtful; see the notes after them."], "notes_on_the_results": {"doubts": ["In DFT 1 of its 5 starts didn't stay whole, and the lowest of those became RhCl2* + Cl*, so this minimum may be a high and short-lived one, whose energy is no guide to how strongly the face binds it."]}, "run_times": ["a search for a fragment's poses with the learned potential PET-MAD (100 atoms): 780 s on 16 vCPUs (AMD EPYC).", "relaxations with a learned potential, and not DFT (100 atoms): 33 s on one shared H100.", "rev-vdW-DF2 relaxation of a slab, 6 runs (96 to 100 atoms): 34 to 542 s each on 16 vCPUs (AMD EPYC).", "rev-vdW-DF2 single point on a slab, with a search for lower electronic states, 3 runs (96 to 100 atoms): 30 to 334 s each on 16 vCPUs (AMD EPYC).", "r²SCAN+rVV10 single point on a slab, with a search for lower electronic states, 2 runs (96 to 100 atoms): 137 to 138 s each on 16 vCPUs (AMD EPYC).", "optB88-vdW single point on a slab, with a search for lower electronic states, 2 runs (96 to 100 atoms): 26 to 34 s each on 16 vCPUs (AMD EPYC).", "RPBE single point on a slab, with a search for lower electronic states, 2 runs (96 to 100 atoms): 19 to 25 s each on 16 vCPUs (AMD EPYC).", "rev-vdW-DF2 force constants of an adsorbate by finite differences in the DFT code (100 atoms): 439 s on 16 vCPUs (AMD EPYC)."]}